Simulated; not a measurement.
{"formula": "CrMn2GeN", "space_group": "P-4m2", "property": "magnetocrystalline anisotropy and orbital moments", "method": {"name": "r²SCAN with spin–orbit coupling, in the projected form, by second variation, summed by tetrahedra, without the spins' canting", "program": "dft", "known_error": "On 20 ferromagnetic metals in our tests, given their measured structures and orders, it had the measured easy direction for 16 and the anisotropy constant within a factor of two for 10, but another order can reverse its sign. r²SCAN has no unique form for spins that can tilt. On 60 random magnets with small cells, in the DFT code but with smearing, older PAW data and coarser k-meshes, the spin–orbit part in its multicollinear form, which we trust less, differed from the projected form's by a median of 21%, and had the other sign for 6."}, "notes": ["In the calculated order, spins are opposed in all of the Cr–Mn pairs at 2.74 Å and in all of the Mn–Mn pairs at 2.83 Å. The real crystal's pattern can be another.", "An element's sites are numbered as they come in the structure.", "The remaining notes are on the crystal's structure and ground state.", "r²SCAN can give a metal moments that are too large, or that the real one lacks, and can choose the wrong order.", "r²SCAN's large moments on Mn made several metals' volumes over 5% too large in our tests."], "values": {"anisotropy_constant_MJ_per_m3": -0.23, "anisotropy_energy_meV_per_magnetic_atom": -0.031, "easy_plane_at_right_angles_to": "c", "direction_is_clear_of_the_k_point_error": true, "orbital_moments_μB": {"spins along c": {"Cr": -0.005, "Mn": 0.004}, "spins along a": {"Cr": -0.016, "Mn": 0.012}}}, "structure": {"cell": {"a": 3.98, "c": 4.035}, "sites": [["Cr", "1a", 0, 0, 0], ["Mn", "2g", 0, 0.5, 0.4659], ["Ge", "1b", 0.5, 0.5, 0], ["N", "1d", 0, 0, 0.5]], "relaxed_in": "r²SCAN", "starting_structure": "a calculated one from the Alexandria database"}, "ground_state": {"method": "r²SCAN", "program": "dft", "energy_above_hull_meV_per_atom": 80, "magnetic_order": "antiferromagnetic"}, "notes_on_the_results": {"notes": ["Spin–orbit coupling is added to the collinear state by second variation. In r²SCAN the spin moments within atomic spheres are Cr ±2.51, Mn ±3.24 μB. The magnetic atoms are taken to be those of Cr and Mn.", "The spins lie in the plane at right angles to c. Along c they cost 0.0312 meV per magnetic atom more, so K = −0.234 MJ/m³, to within about 0.014 from the k-points and how they are summed.", "In meV per magnetic atom, the energy along a less that along c is made of −0.054 from spin–orbit coupling in second variation with smearing, −0.002 from removing the smearing and +0.025 from the dipolar fields between the atoms (without a sample's shape). Half the change in each element's spin–orbit energy is Cr −0.059, Mn +0.031, Ge −0.027, N +0.001. That splits what two elements cause together equally between them, and would add up to the first part if second order were exact.", "Orbital moments are means over a site's atoms, projected on orthogonalised (Löwdin) atomic orbitals, in second variation, and positive where parallel to the atom's spin.", "The dipolar part is summed over the spin density of the run without spin–orbit coupling. It leaves out each atom's field on itself, taking an atom to be all the points that lie nearest to it. With touching spheres as the atoms, it would be +0.022 meV per magnetic atom, in place of +0.025.", "In its projected form, r²SCAN sees the spin density only along the direction that is being tested, so a tilt of the spins away from that direction has no exchange field. Symmetry lets the spins cant when they lie along some of these directions. The projected form leaves out the energy of that canting, which can exceed the whole anisotropy, and reverse its sign.", "The finest k-mesh has 3,456 points. The directions' energies are summed on it by tetrahedra, which have no smearing but converge more slowly with the k-mesh. The density, the spin and orbital moments and the elements' shares have a Gaussian smearing of 0.1 eV. The PAW data and the cutoff, of 561 eV, are the defaults of the DFT code.", "The anisotropy is for 0 K, and includes the dipolar energy. We haven't tested the orbital moments against measurements. The anisotropy belongs to the distorted crystal, and can be quite different in space group P4/mmm, with which the relaxation began.", "The remaining notes are on the crystal's structure and ground state.", "The crystal's relaxation began in space group P4/mmm with 5 atoms in the primitive cell, and didn't keep that symmetry."]}, "run_times": {"this_property": ["r²SCAN single point (10 atoms, 432 k-points, spin-polarised): 38 s on 4 vCPUs (Intel Xeon).", "NumPy and SciPy, dipolar sum over the spin density: 5 s on 4 vCPUs (Intel Xeon).", "r²SCAN single point with force-theorem magnetic anisotropy, continued from the converged state (10 atoms, 432 k-points, 3,456-point k-mesh for the non-self-consistent bands, spin-polarised): 7.8 min on 4 vCPUs (Intel Xeon).", "Together these used 34 vCPU-minutes."]}}